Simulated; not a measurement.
{"material": "amorphous Zr₆₀Hf₂₅Al₁₅ oxide", "family": "amorphous high-κ oxides", "design": {"base": "Zr", "second": "Al", "second_percent": 15, "third": "Hf", "third_percent": 25, "fourth": null, "fourth_percent": 0, "nitrogen": 0}, "nominal_atomic_percent": {"Al": 5.13, "Hf": 8.55, "O": 65.81, "Zr": 20.51}, "method": "The learned potential PET-MAD-S 1.6 cooled 6 melts of about 99 atoms (starting temperature 4100 to 4400 K) at 91 to 97 K/ps, with its pressure corrected to DFT's, to 45% of their starting temperature, and then to 300 K in a few ps. r²SCAN+rVV10 then relaxed each glass's atoms and volume at 0 K. Springs kept the hot anions from pairing. So fast a quench leaves more disorder than a real glass has, and the composition may really crystallise or unmix. VASP then calculated the cells in r²SCAN+rVV10 at one k-point, without spin. A cell counts as relaxed if no force is over 0.15 eV/Å. A learned potential proposes how the ions follow a strain or a field, and directions in which it slides are pinned. That can leave one cell's modulus a fifth too high. The moduli are Voigt's averages, an upper bound. Neighbours are counted within 1.32 times the cation's usual distance to its three nearest anions, and their means are over the cations. The mean bond length averages each kind of bond's median. The formation energy is from the elements' crystals and molecules, whose runs had their own cutoff and k-meshes, with no correction. The electrons' responses are plain r²SCAN's. The spectrum is of independent electrons on a finer mesh, with the empty bands raised by HSE06's shift. Tauc's line is fitted where α is 30,000 to 200,000 per cm, and no gap is given where it ends well below the cells' lowest transitions. The index is at 633 nm, from ε∞ in a finite field, with that spectrum's dispersion.", "check_against_measurements": {"summary": "Against measurements on dense films and bulk glasses of oxides and oxynitrides, this method's mean error, and its root-mean-square error in a change, were: density 1% low and 5% (45 cases); Young's modulus 18% low and 21% (29 cases); index 1% high and 3% (34 cases); dielectric constant κ 3% low and 37% (76 cases); Tauc gap 13% low and 23% (31 cases, and 1 with no value). Over amorphous materials of all sorts, they were 1% high and 2% for 50 bond lengths, and 1% high and 13% for 53 coordination numbers. No formation energy or thermal conductivity was compared.", "properties": {"density": {"bar": "met", "least_change_taken_as_resolved": "12%"}, "Young's modulus": {"bar": "missed, with an error in a change of 21% (23% among films), against a bar of 11% and 64% for predicting no change", "least_change_taken_as_resolved": "26%"}, "refractive index": {"bar": "missed, with an error in a change of 4.1% among films, against a bar of 3.5% and 19% for predicting no change", "least_change_taken_as_resolved": "7%"}, "dielectric constant κ": {"bar": "missed, with an error in a change of 37% (45% among films), against a bar of 15% and 90% for predicting no change", "least_change_taken_as_resolved": "57%"}, "Tauc gap": {"bar": "missed, with an error in a change of 23%, against a bar of 9% and 39% for predicting no change", "least_change_taken_as_resolved": "26%"}, "mean bond length": {"bar": "missed, with an error in a change of 2.7% among films, against a bar of 2% and 22% for predicting no change", "least_change_taken_as_resolved": "4%"}, "mean coordination number": {"bar": "missed, with an error in a change of 13% (15% among films), against a bar of 10% and 69% for predicting no change", "least_change_taken_as_resolved": "17%"}}}, "known_limit": "In the comparison with measurements, five of nine films with much La or Zr had a calculated κ of 1.6 to 1.8 times the measured one, though two of LaLuO₃ had a third too little. So a rise in κ that comes from adding either may not be real.", "density_g_per_cm3": {"mean": 6.265, "standard_error": 0.061, "cells": 6}, "youngs_modulus_gpa": {"mean": 148.749, "standard_error": 6.043, "cells": 6}, "refractive_index": {"mean": 2.099, "standard_error": 0.008, "cells": 4}, "static_dielectric_constant": {"mean": 19.233, "standard_error": 0.533, "cells": 4}, "tauc_gap_ev": {"mean": 5.349, "standard_error": 0.034, "cells": 4}, "mean_coordination": {"mean": 6.222, "standard_error": 0.026, "cells": 6}, "mean_bond_length_angstrom": {"mean": 2.09, "standard_error": 0.005, "cells": 6}, "formation_energy_ev_per_atom": {"mean": -3.622, "standard_error": 0.007, "cells": 6}, "reuss_lower_bound_on_youngs_modulus_gpa": 131.532, "neighbours": {"Al": {"O": {"number": 4.733, "median_distance_angstrom": 1.818}}, "Hf": {"O": {"number": 6.549, "median_distance_angstrom": 2.111}}, "O": {"Al": {"number": 0.363, "median_distance_angstrom": 1.818}, "Hf": {"number": 0.854, "median_distance_angstrom": 2.111}, "Zr": {"number": 2.013, "median_distance_angstrom": 2.13}}, "Zr": {"O": {"number": 6.451, "median_distance_angstrom": 2.13}}}, "spectrum": {"note": "Near and below the gap it includes the defect states that so fast a quench leaves.", "photon_energy_ev": [4.3, 4.8, 5.3, 5.8, 6.3, 6.8, 7.3, 7.8, 8.3], "epsilon_2": [0.0, 0.0, 0.01, 0.386, 1.516, 3.116, 4.435, 5.043, 5.428]}, "notes_on_the_results": {"remarks": ["HSE06's highest filled and lowest empty levels at Γ, which may be a defect's, lie 5.31, 5.42, 5.24, 5.39 eV apart in the cells. It puts the six levels on each side of the gap 1.15 eV further apart, on average, than r²SCAN does.", "Tauc's line is fitted to the cells' mean r²SCAN spectrum of independent electrons, raised by that much, where α is 30,000 to 200,000 cm⁻¹. α first reaches 10,000 cm⁻¹ at 5.55 eV and 100,000 cm⁻¹ at 6.10 eV.", "The cells' own indices are 2.085, 2.093, 2.093, 2.123, and those cells' mean density is 6.219 g/cm³."]}, "run_times": ["melt and quench on the learned potential PET-MAD-S 1.6 (with VASP's single points, to correct its pressure), 6 runs (97 to 100 atoms): 5,636 to 7,141 s each on 4 vCPUs (AMD EPYC, Intel Xeon).", "r²SCAN+rVV10 relaxation in VASP, 6 runs (97 to 100 atoms): 301 to 1,081 s each on 16 vCPUs (AMD EPYC).", "r²SCAN response to a field in VASP, 4 runs (99 to 100 atoms): 889 to 1,999 s each on 16 vCPUs (AMD EPYC, Intel Xeon).", "r²SCAN+rVV10 force constants in VASP, 4 runs (99 to 100 atoms): 461 to 961 s each on 16 vCPUs (AMD EPYC, Intel Xeon).", "r²SCAN+rVV10 elastic constants in VASP, 6 runs (97 to 100 atoms): 634 to 1,203 s each on 16 vCPUs (AMD EPYC, Intel Xeon).", "HSE06 levels in VASP, 4 runs (99 to 100 atoms): 193 to 372 s each on 16 vCPUs (AMD EPYC, Intel Xeon).", "r²SCAN optical spectrum in VASP, 4 runs (99 to 100 atoms): 485 to 941 s each on 16 vCPUs (AMD EPYC, Intel Xeon)."]}